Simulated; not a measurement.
{"formula": "NiVF6", "space_group": "P-1", "property": "band gap and magnetic moments under pressure", "method": {"name": "r²SCAN+U (U = 2.4 eV on Ni and 1 eV on V), from cells of slightly less and more volume with the shape and atoms relaxed, at 0 K", "program": "dft", "known_error": "In our tests of r²SCAN on nine mostly stiff crystals without moments, the gap's dE/d ln V was on average 1.0 eV from the measured one and its dE/dP 7 meV per GPa, though a soft crystal's error per GPa can be many times that, and those tests say nothing of a magnet's slopes."}, "notes": ["The remaining notes are on the crystal's structure and ground state.", "The crystal's structure is within 0.1 Å of space group R-3.", "In our tests on five chlorides and bromides, the gap in r²SCAN with a U was up to 1.5 eV too narrow. We have tested no fluoride, whose gap may be several eV too narrow.", "r²SCAN+U can choose the wrong magnetic order, or give one to a crystal that really has none.", "With a U, an order of the d orbitals can distort a crystal far more than it really does."], "caution": "Some of these results are doubtful; see the notes after them.", "structure": {"cell": {"a": 4.961, "b": 4.977, "c": 5.298, "alpha": 89.74, "beta": 62.12, "gamma": 60.35}, "sites": [["Ni", "1a", 0, 0, 0], ["V", "1g", 0, 0.5, 0.5], ["F", "2i", 0.1201, 0.141, 0.2649], ["F", "2i", 0.1266, 0.2608, 0.7432], ["F", "2i", 0.4791, 0.3783, 0.2542]], "relaxed_in": "r²SCAN+U (U = 2.4 eV on Ni and 1 eV on V)", "starting_structure": "a calculated one, made by putting other elements into a structure from the Materials Project or the Crystallography Open Database and relaxing it with the learned potential PET-OMat"}, "values": {"gap_slope_with_pressure_meV_per_GPa": -9.0, "gap_slope_with_log_volume_eV": 0.25, "least_direct_gap_slope_with_log_volume_eV": 0.2, "log_moment_slope_with_log_volume": 0.0, "hydrostatic_bulk_modulus_GPa": 27.3}, "ground_state": {"method": "r²SCAN+U", "program": "dft", "energy_above_hull_meV_per_atom": 0, "band_gap_eV": 1.42, "magnetic_order": "antiferromagnetic"}, "notes_on_the_results": {"notes": ["With 2% less and more volume (steps of 0.02 in ln V), and the shape and atoms relaxed, in the same magnetic order, the pressure changes by +0.59 and −0.50 GPa, which is a bulk modulus of 27.3 GPa. Each 1% of volume changes a by 0.50%, b by 0.53% and c by 0.12%, and the angles too.", "The r²SCAN+U gap changes by −5 meV when squeezed and by +5 meV when stretched, so dE/d ln V is 0.25 eV and dE/dP is −9.0 meV per GPa.", "The least direct gap changes by −4 meV when squeezed and by +4 meV when stretched, so its dE/d ln V is 0.20 eV and its dE/dP is −7.4 meV per GPa.", "The integral of the spin density's size, which is 0.38 μB per atom, changes by −0.01% when squeezed and by +0.01% when stretched, so d ln m/d ln V is 0.00.", "A slope of under 1 eV in the volume is within the method's error, so even its sign is unsure.", "The remaining notes are on the crystal's structure and ground state.", "The crystal's relaxation began in space group R-3 with 8 atoms in the primitive cell, and didn't keep that symmetry."]}, "run_times": {"this_property": ["r²SCAN+U relaxation in a fixed cell, 9 runs (16 atoms, 200 k-points, spin-polarised): from 31 s (1 step) to 1.8 min (5 steps) on 16 vCPUs (AMD EPYC), summing to 12 min.", "r²SCAN+U single point with band energies, 3 runs (16 atoms, 200 k-points, bands at 74 k-points, spin-polarised): 24 to 39 s each on 16 vCPUs (AMD EPYC), summing to 91 s.", "Together these used 3.6 vCPU-hours."]}}